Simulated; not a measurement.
{"formula": "Hf2TiNi2Pd2As4", "space_group": "Pm", "property": "lattice thermal conductivity", "of": {"temperature_K": 600}, "method": {"name": "the phonons' Boltzmann equation with three-phonon, four-phonon and isotope scattering but none by electrons, and wave-like tunnelling between branches, on forces from r²SCAN", "program": "The DFT code, phono3py 4.13 and FourPhonon 1.3, with our own scripts for the force constants", "known_error": "In our test on six metals, against the lattice's part in published calculations that have the electrons' scattering, three came within 15% and three were about 2 to 4 times too high, and four carbides and nitrides that we checked for their high values were 4 to 9 times too high."}, "notes": ["Hf and Ti are ordered here on sites with like surroundings, over which a real sample may mix them at random. The conductivity is the ordered model's. Scattering by disorder is left out, so the disordered alloy's may be several times lower, above all where it mixes unlike masses.", "The conductivity is a mean over directions, for the perfect lattice as it is at 0 K, whether or not that survives to this temperature.", "The force constants were fitted to the forces in 142 randomly displaced supercells, without the long-range forces of Born charges, which need a gap.", "In r²SCAN the crystal has no gap, or one of under 0.1 eV. Heat that electrons carry, which is most of a good metal's, is left out, and so is their scattering of phonons. In our test, InAs, InSb and black phosphorus, whose calculated gaps are under 0.1 eV, came within 13% of their measured conductivities. Cu, TiC and θ-TaN came within 15% of the lattice's part in published calculations that have that scattering, but W was 4 times as high. Al was about 2 to 3.5 times as high as published even without it. TiN, HfN, TaC and NbC, which were checked for their high values, were 4 to 9 times as high as published lattice parts.", "The strongest bonds set the cubic forces' share, which says little of a loosely held atom.", "The carriers' medians are weighted by the heat that each mode carries, and that of the free path needn't be the product of the other two. These medians follow whichever modes still carry the heat, so more scattering can raise them.", "Branches are counted from the lowest at each wavevector.", "The phonons' mesh has 819 wavevectors, and a listed mode's share of the heat is that of all its equivalent wavevectors together. The modes nearest Γ also stand for the longer waves that the mesh misses, so their shares, and those of the lowest frequencies, depend on the mesh.", "Tunnelling between branches is in the conductivity, and is left out of the shares of the heat and of the medians.", "An element's sites are numbered in the order in which the structure lists them.", "The heat capacity and the diffusivity too are the vibrations' alone.", "The supercells' electrons are smeared by 0.2 eV, which weakens any anomaly that comes from the Fermi surface.", "Wavevectors q are in the reciprocal axes of the conventional cell.", "The values leave out spin–orbit coupling."], "caution": "The crystal's structure or ground state is in some doubt; see the notes after the results.", "structure": {"cell": {"a": 6.434, "b": 3.811, "c": 7.36, "beta": 90.62}, "sites": [["Hf", "1a", 0, 0, 0], ["Hf", "1b", 0.0766, 0.5, 0.6119], ["Ti", "1a", 0.5107, 0, 0.1254], ["Ni", "1a", 0.9154, 0, 0.3606], ["Ni", "1b", 0.1549, 0.5, 0.2498], ["Pd", "1a", 0.3935, 0, 0.7338], ["Pd", "1b", 0.6944, 0.5, 0.871], ["As", "1a", 0.2982, 0, 0.4061], ["As", "1a", 0.7874, 0, 0.6613], ["As", "1b", 0.2931, 0.5, 0.9508], ["As", "1b", 0.7757, 0.5, 0.2146]], "relaxed_in": "r²SCAN", "starting_structure": "a calculated one from the Open Quantum Materials Database"}, "values": {"conductivity_W_per_m_K": 2.2, "conductivity_by_axis_W_per_m_K": {"a": 1.8, "b": 2.5, "c": 2.2}, "isotopically_pure_conductivity_W_per_m_K": 2.2, "conductivity_in_100_nm_grains_W_per_m_K": 1.6, "conductivity_by_axis_within_one_100_nm_grain_W_per_m_K": {"a": 1.3, "b": 1.9, "c": 1.6}, "frequency_below_which_heat_is_carried_in_100_nm_grains_cm-1": {"50%": 53, "90%": 96}, "percent_of_heat_by_the_lowest_three_branches_in_100_nm_grains": 83, "lattice_thermal_diffusivity_mm2_per_s": 0.87, "isochoric_heat_capacity_MJ_per_m3_K": 2.49, "heat_carriers": {"median_free_path_nm": 29, "median_speed_km_per_s": 2.4, "median_lifetime_ps": 9.6, "percent_of_heat_capacity_that_carries_half_the_heat": 0.5}, "frequency_below_which_heat_is_carried_cm-1": {"50%": 44, "90%": 87}, "percent_of_heat_by_frequency_cm-1": {"0 to 20": 8, "20 to 40": 34, "40 to 60": 29, "60 to 80": 17, "80 to 100": 6, "100 to 120": 2, "over 120": 4}, "percent_of_heat_by_branch": {"1": 31, "2": 25, "3": 32, "4": 3, "5": 2, "6": 1, "7 to 33": 6}, "modes_that_carry_the_most_heat": [{"branch": 3, "at": "q = (0, 1/13, 0)", "equivalent_wavevectors": 2, "frequency_cm-1": 32, "speed_km_per_s": 4.6, "lifetime_ps": 35, "percent_of_heat": 4.2}, {"branch": 3, "at": "q = (0, 0, 1/7)", "equivalent_wavevectors": 2, "frequency_cm-1": 33, "speed_km_per_s": 5.0, "lifetime_ps": 28, "percent_of_heat": 3.6}, {"branch": 3, "at": "q = (1/9, 0, 0)", "equivalent_wavevectors": 2, "frequency_cm-1": 27, "speed_km_per_s": 4.6, "lifetime_ps": 35, "percent_of_heat": 3.3}, {"branch": 3, "at": "q = (0, 1/13, 1/7)", "equivalent_wavevectors": 4, "frequency_cm-1": 46, "speed_km_per_s": 4.6, "lifetime_ps": 15, "percent_of_heat": 2.9}, {"branch": 3, "at": "q = (1/9, 1/13, 0)", "equivalent_wavevectors": 4, "frequency_cm-1": 43, "speed_km_per_s": 4.6, "lifetime_ps": 9.8, "percent_of_heat": 1.8}, {"branch": 1, "at": "q = (1/9, 1/13, 0)", "equivalent_wavevectors": 4, "frequency_cm-1": 21, "speed_km_per_s": 2.3, "lifetime_ps": 38, "percent_of_heat": 1.8}, {"branch": 2, "at": "q = (0, 0, 1/7)", "equivalent_wavevectors": 2, "frequency_cm-1": 17, "speed_km_per_s": 2.6, "lifetime_ps": 46, "percent_of_heat": 1.7}, {"branch": 3, "at": "q = (1/9, 0, −1/7)", "equivalent_wavevectors": 2, "frequency_cm-1": 42, "speed_km_per_s": 4.7, "lifetime_ps": 18, "percent_of_heat": 1.7}], "heat_capacity_weighted_anharmonic_linewidth_percent_of_frequency": 3.0, "cubic_forces_at_classical_thermal_displacements_percent_of_harmonic": 25, "four_phonon_percent_of_heat_carrying_phonons_scattering": 6, "tunnelling_percent_of_conductivity": 8}, "ground_state": {"method": "r²SCAN", "program": "dft", "energy_above_hull_meV_per_atom": 0, "magnetic_order": "none"}, "notes_on_the_results": {"notes": ["The conductivity would be 7% higher without four-phonon scattering, and unchanged in the relaxation-time approximation.", "Our own correction for the longest sound waves, which phono3py's mesh samples poorly, gives 15% of the conductivity.", "The grains' walls are taken to scatter every phonon. The conductivity in grains includes 0.18 W/(m K) of tunnelling, which was calculated again with the walls' scattering added to the modes' widths. The values by axis within one grain include tunnelling.", "Tunnelling isn't calculated again for the mean values without four-phonon scattering and with one isotope of each element, but is held at 0.18 W/(m K).", "By the fitted force constants, the lowest optical mode at Γ is 84 cm⁻¹, with 38% of its kinetic energy on As (13% on As4 and 12% on As2), 30% on Hf (19% on Hf1 and 11% on Hf2) and 24% on Pd (20% on Pd1); and the lowest mode of the waves that double the cell, at q = (0, 0, 1/2), is 51 cm⁻¹, moving the atoms mostly along a, with 44% of its kinetic energy on Hf (29% on Hf1 and 15% on Hf2), 26% on Pd (15% on Pd2 and 12% on Pd1) and 23% on As (11% on As3). A mode can be low because its atoms are heavy, so these shares needn't show which atom is held most loosely.", "A separate calculation of its harmonic spectrum, by frozen waves, found no imaginary mode at its own wavevectors.", "The remaining notes are on the crystal's structure and ground state.", "The ground state's bands, in r²SCAN, touch or overlap only slightly, and that functional can close a real gap."]}, "run_times": {"this_property": ["Drawing of randomly displaced supercells: 2 s on 4 vCPUs (Intel Xeon).", "r²SCAN single point, 146 runs: from 27 s (33 atoms, 36 k-points) to 2.9 min (55 atoms, 4×4×4 k-mesh) on 16 vCPUs, summing to 2.6 h.", "phono3py and FourPhonon, phonon Boltzmann transport with three-phonon scattering and randomly sampled four-phonon processes, after a fit of force constants to given forces (11 atoms, 819 three-phonon q-points): 4.5 min on 16 vCPUs (AMD EPYC).", "Together these used 43 vCPU-hours."]}}